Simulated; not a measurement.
{"formula": "CaTa2O6", "space_group": "Pnma", "property": "Seebeck coefficient against doping and temperature", "of": {"carriers": "holes"}, "method": {"name": "Boltzmann equation at a constant relaxation time, on r²SCAN's bands with spin–orbit coupling", "program": "The DFT code and BoltzTraP2 26.3.1", "known_error": "In our only tests with gaps over 1 eV in r²SCAN, on three oxides and TiCoSb, whose gaps reach 2.2 eV, it fell short of all 14 measured coefficients, typically by a third. Our checks add no k-points between the lines that a note describes, so a value can occasionally be off by several times what they show, above all where many bands cross near an edge, as in a supercell."}, "notes": ["Each mass is that of one parabolic band with as many holes and the same conductivity or Seebeck coefficient.", "The values without an axis are for grains of all orientations side by side.", "While one sign of carrier conducts, the coefficient depends on how the relaxation time changes with energy, and not on its length. The second set of values has scattering in proportion to the density of states, which in doped crystals missed measurements by more, nearly always falling short, and sometimes had the wrong sign.", "Doping only moves the Fermi level in the static crystal's bands, which is crude at 10²¹ per cm³. Phonon drag and polarons are left out, and whether the crystal can be so doped or so heated isn't calculated.", "The remaining notes are on the crystal's structure and ground state.", "In a wide-gap oxide of Ti, V, Nb, Ta, Mo or W, the gap in r²SCAN is typically 0 to 15% below the measured edge of absorption, by our tests."], "caution": "Some of these results are doubtful; see the notes after them.", "structure": {"cell": {"a": 11.095, "b": 7.505, "c": 5.362}, "sites": [["Ca", "4c", 0.0418, 0.25, 0.0417], ["Ta", "8d", 0.1412, 0.5056, 0.5378], ["O", "4c", 0.1448, 0.25, 0.4479], ["O", "4c", 0.378, 0.25, 0.1629], ["O", "8d", 0.024, 0.5406, 0.2711], ["O", "8d", 0.2123, 0.061, 0.8702]], "relaxed_in": "r²SCAN", "starting_structure": "a measured one from the Crystallography Open Database"}, "values": {"net_doping_per_cm3": [1e+18, 1e+19, 1e+20, 1e+21], "seebeck_coefficient_microvolt_per_K": {"300 K": [762, 564, 367, 179], "600 K": [857, 658, 460, 266], "900 K": [904, 706, 508, 311]}, "seebeck_coefficient_with_scattering_by_density_of_states_microvolt_per_K": {"300 K": [697, 498, 302, 122], "600 K": [814, 616, 418, 229], "900 K": [874, 676, 478, 284]}, "seebeck_coefficient_by_axis_microvolt_per_K": {"a": {"300 K": [741, 543, 346, 158], "600 K": [null, null, null, null], "900 K": [null, null, null, null]}, "b": {"300 K": [775, 577, 380, 191], "600 K": [868, 670, 472, 277], "900 K": [913, 714, 516, 319]}, "c": {"300 K": [745, 546, 349, 163], "600 K": [831, 632, 434, 240], "900 K": [879, 681, 482, 286]}}, "conductivity_over_relaxation_time_1e18_per_ohm_m_s": {"300 K": [0.0039, 0.039, 0.38, 3.3], "600 K": [0.0025, 0.025, 0.25, 2.3], "900 K": [0.0021, 0.021, 0.21, 2.0]}, "conductivity_over_relaxation_time_by_axis_1e18_per_ohm_m_s": {"a": {"300 K": [0.0025, 0.025, 0.25, 2.0], "600 K": [null, null, null, null], "900 K": [null, null, null, null]}, "b": {"300 K": [0.0069, 0.069, 0.68, 6.1], "600 K": [0.0048, 0.048, 0.48, 4.6], "900 K": [0.0042, 0.042, 0.42, 4.1]}, "c": {"300 K": [0.0023, 0.023, 0.22, 1.8], "600 K": [0.0012, 0.012, 0.12, 1.1], "900 K": [0.00089, 0.0089, 0.089, 0.85]}}, "fermi_level_below_the_valence_band_top_eV": {"300 K": [-0.17, -0.11, -0.05, 0.02], "600 K": [-0.41, -0.29, -0.17, -0.04], "900 K": [-0.66, -0.48, -0.3, -0.12]}, "conductivity_mass_in_electron_masses": {"300 K": [7.2, 7.3, 7.4, 8.6], "600 K": [11, 11, 11, 12], "900 K": [14, 14, 14, 14]}, "seebeck_mass_in_electron_masses": {"300 K": [8.0, 8.0, 8.0, 8.0], "600 K": [8.3, 8.3, 8.3, 8.4], "900 K": [8.0, 8.0, 8.0, 8.0]}, "highest_power_factor_over_relaxation_time_1e10_W_per_m_K2_s": {"300 K": 11, "600 K": 16, "900 K": 19}, "doping_at_that_power_factor_per_cm3": {"300 K": 1e+21, "600 K": 1e+21, "900 K": 1e+21}, "seebeck_coefficient_at_that_power_factor_microvolt_per_K": {"300 K": 179, "600 K": 266, "900 K": 311}, "gap_of_these_bands_eV": 4.06}, "ground_state": {"method": "r²SCAN", "program": "dft", "energy_above_hull_meV_per_atom": 0, "magnetic_order": "none"}, "notes_on_the_results": {"notes": ["The holes are so heavy that they may hop rather than move in bands, which the calculation assumes.", "The bands have a gap of 4.06 eV, against a gap of 4.09 eV without spin–orbit coupling.", "Within 0.3 eV of their top, the valence bands have maxima at Γ (one valley), at a point near k = (0.5, 0.33, 0.03) (2 valleys, 0.05 eV lower), at a point near k = (0, 0.33, 0.26) (4 valleys, 0.06 eV lower), at the zone-boundary point k = (0.5, 0.5, 0) (one valley, shared by 2 bands, 0.10 eV lower) and further off at other points. Here k is in the reciprocal axes of the conventional cell. Valleys with a barrier of under 15 meV between them count as one. Where two bands cross, the interpolation can make the crossing look like a valley.", "The sums count the calculated bands' states within 1.2 eV of the band edges, with BoltzTraP2's limit on the Fermi function's argument (fd._FD_XMAX) set to 60. For the second set, our script finds the mean squared velocity at each energy in bins of 0.005 meV, on up to eight randomly shifted k-meshes.", "BoltzTraP2 interpolated the bands from 265 k-points that symmetry leaves distinct, and misses further points near the edges by about 2 meV. The crystal's lattice planes lie up to 11.1 Å apart, so each k-point near a band edge was put on a line of 12 across the zone, at right angles to those planes. As a check, the sums were repeated with lines of half as many, and with a Fourier series that is smoother from one line to the next, each time with other random shifts. That changes the given tables of Seebeck coefficients and conductivities by 5% or less, with a coefficient's size taken as at least 86 μV/K and at most 500. Any that it changes by over 5%, or doesn't give, is null, as is an axis's coefficient wherever its conductivity is. So is any mass or power factor that rests on one, or itself changes by over 10%, or whose best doping isn't settled.", "The highest power factor is sought among the dopings of 10¹⁷ to 10²¹ per cm³ that give the coefficient the carriers' own sign, and leave the Fermi level within 0.5 eV of the gap. At 300, 600 and 900 K it is still rising at one of those limits."]}, "run_times": {"this_property": ["r²SCAN+SOC single point with band energies, 5 runs (36 atoms, 24 k-points): from 33 s (bands at 9 k-points) to 2.5 min (bands at 74 k-points) on 16 vCPUs, summing to 7.8 min.", "BoltzTraP2, band interpolation and Boltzmann transport, 3 runs (36 atoms, 36 bands): from 64 s (147 irreducible k-points) to 74 s (265 irreducible k-points) on 4 vCPUs (AMD EPYC), summing to 3.5 min.", "BoltzTraP2, band interpolation and search for valleys (36 atoms, 36 bands, 122 irreducible k-points): 2 s on 4 vCPUs (Intel Xeon).", "Together these used 2.3 vCPU-hours."]}}